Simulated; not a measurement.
{"capacitor": "A film of wurtzite Al₀.₈₆B₀.₁₄N (0001), 8 cation planes thick, at the polar bulk's lattice, between W-ended WN(0001) electrodes", "model": "It's a periodic stack at 0 K, which starts as one domain with abrupt, coherent interfaces, though the search may move their outermost anions. One slab of the electrode joins the film's top to the next image's bottom, which shorts the capacitor. The cell's area is 55.8 Å², each plane has 7 of the film's cations, and the electrodes are strained onto it. The alloy is one ordered arrangement, with the same composition in every layer, and its rarer cations in zigzag chains of neighbours across the film, so its gap can differ from a random alloy's. Unless a change is named, the film starts stoichiometric, in whole bilayers. Polarisation is counted from the flat, layered form's, so it points to the metal-polar face.", "method": "Plane-wave PAW DFT in VASP 6.6.1 at 520 eV, with 4 irreducible k-points, Gaussian smearing of 0.15 eV and no spin. For each face the learned potential PET-MAD proposed structures, from a basin-hopping search of the registry and the outermost atoms' places, at one orientation of the electrode. Where it found several low ones, they were ranked by three DFT steps each, in a film of 6 cation planes whose middle was held as in the bulk. The whole stack's atoms and its third cell vector were then relaxed in r²SCAN+rVV10, with PET-MAD proposing the steps. Every other method is a single point on that structure. A barrier is the distance from the Fermi level to the film's band edge, extrapolated to its outermost cations along the straight line of the electrostatic potential at its middle's atoms, whose slope is the field. In a polar (001) fluorite that line is fitted with a tail from each face, which falls to 31% a plane, so its field is the one that the middle would have without the faces' distortions. r²SCAN+rVV10's edges are those of a crystal that repeats the film's middle, on a Γ-centred mesh and without spin–orbit coupling. Each other method's edges are those, moved by its difference from r²SCAN+rVV10 in the bulk. r²SCAN+rVV10, PBEsol, LDA and RPBE, whose gaps are too small, are each self-consistent in the whole stack, as is TASK, whose gap is wider. The values with HSE06's edges keep r²SCAN+rVV10's potential and Fermi level in the stack. The polarisation is the Berry phase of the crystal that repeats the middle, and the displacement field adds the electrons' response to the film's field, by PBEsol's optical permittivity. A layer's offset is null where it lacks a fifth or more of the bulk's anions. A contact is a pair within 1.2 times the sum of its covalent radii, and isn't a bond where anions lie between two metals.", "known_errors": "These ideal interfaces miss our marks against measured ones, which are rough, oxidised and full of defects. Our 52 barriers with HSE06's edges are a mean of 0.6 eV (28%) off, counting three that we couldn't calculate as wholly wrong, and their changes between electrodes 0.47 eV (94%), with 71% of signs right. In GaN the Fermi level always came out too near the valence band, by up to 1.2 eV. In our own tests, HSE06 in the whole stack differed from its edges alone by a mean of 0.15 eV, and by up to 0.7 (25%). An electrode twice as thick moved two stacks' barriers by up to 0.07 eV (3%), and Quantum ESPRESSO matched VASP's PBEsol barriers to a mean of 0.01 eV (under 1%). The barriers' changes on switching also miss our mark. Eight are a mean of 0.7 eV (130%) from measured ones, which is worse than guessing no change. SrRuO₃'s screening length on BaTiO₃ is 2.1 and 3.4 times two measured ones. An electrode twice as thick moved two stacks' changes by 0.05 eV (14 and 10%). Faces of nearly the same energy can have very different barriers, and the search can miss a lower one. Between HfO₂, Hf₀.₅Zr₀.₅O₂ and ZrO₂ on one electrode, beyond the usual shift between those films, 30% of the barriers differed by over 0.25 eV (14% of their mean), and the worst by 2.5 eV, which can reverse the change on switching. So such a difference may come from the face that was found, and not from the film or electrode.", "numerical_checks": "The relaxation took 8 DFT points, and left a largest force of 0.041 eV/Å. A single point with spin kept some moments, but changed the energy by under 0.005 eV a cell, which is too little to tell whether the stack is magnetic. A finer k-mesh moves PBEsol's barriers by up to 0.004 eV (0.1% of its gap), and the voltage across the film from 0.283 to 0.279 V (by 1%).", "doubts": ["The electrode is strained by up to 5.5%.", "Some of these results are doubtful; see the notes after them."], "the_film's_bulk": {"lattice": "stress-free", "atoms_in_its_cell": 28, "that_cell's_r²SCAN+rVV10_edges_A": [8.015, 8.035, 4.827], "angles_deg": [90.0, 90.0, 120.0], "gaps_eV": {"r²SCAN+rVV10": 5.15, "PBEsol": 4.47, "LDA": 4.57, "RPBE": 4.58, "TASK": 6.17, "HSE06": 5.92}, "the_polar_phase's_r²SCAN+rVV10_polarisation_across_the_film_uC_per_cm2": 138.1, "its_PBEsol_optical_permittivity": 4.79}, "the_electrodes": {"crystal": "NiAs-type WN", "face": "W-ended WN(0001)", "r²SCAN+rVV10_bulk_a_b_c_A": [2.826, 2.826, 5.783], "principal_strains_to_fit_the_film_percent": [-5.2, -5.5], "atomic_planes": 9, "atoms_in_its_first_plane": {"W": 9}}, "on_switching": {"about": "The downward state is the upward one inverted. Each polarity has its own lowest interfaces, so these include any change in their bonding or registry, which a real electrode may not follow. The effective screening length is ε₀ times the barrier's change over the displacement field's, and is negative where that bonding outweighs the imperfect screening.", "either_electrode": {"electron_barrier_with_the_polarisation_pointing_away_less_towards_it_eV": {"r²SCAN+rVV10": -0.28, "PBEsol": -0.28, "LDA": -0.27, "RPBE": -0.3, "TASK": -0.29, "the_methods_agree_in_sign": "yes", "PBEsol_on_a_finer_k-mesh": -0.28}, "r²SCAN+rVV10_effective_screening_length_A": -0.009}}, "polarised_upwards": {"outcome": "It stays polar, with 101% of the bulk's polarisation across its middle.", "between_the_outermost_cation_planes_A": 17.12, "barriers_at_the_bottom_and_top_eV": {"HSE06's edges on r²SCAN+rVV10's line-up": {"for_electrons": [2.35, 2.63], "for_holes": [3.54, 3.25]}, "r²SCAN+rVV10": {"for_electrons": [2.23, 2.51], "for_holes": [2.89, 2.6]}, "PBEsol": {"for_electrons": [1.84, 2.12], "for_holes": [2.59, 2.31]}, "LDA": {"for_electrons": [1.93, 2.2], "for_holes": [2.61, 2.33]}, "RPBE": {"for_electrons": [1.88, 2.19], "for_holes": [2.66, 2.35]}, "TASK": {"for_electrons": [2.92, 3.21], "for_holes": [3.21, 2.92]}, "PBEsol_on_a_finer_k-mesh": {"for_electrons": [1.84, 2.12], "for_holes": [2.59, 2.31]}}, "upward_field_in_the_film_MV_per_cm": {"r²SCAN+rVV10": 1.7, "PBEsol": 1.7, "LDA": 1.6, "RPBE": 1.8, "TASK": 1.7}, "r²SCAN+rVV10_in_the_middle": {"upward_polarisation_of_its_structure_at_no_field_uC_per_cm2": 139.6, "upward_displacement_field_uC_per_cm2": 140.3, "strain_across_the_film_percent": 0.2}, "r²SCAN+rVV10_cation_planes_from_the_bottom": {"height_A": [0.0, 2.41, 4.82, 7.24, 9.65, 12.08, 14.51, 17.12], "cations'_offset_above_their_layer's_anions_A": [0.61, 0.56, 0.56, 0.56, 0.56, 0.57, 0.57, 0.63], "that_offset_in_the_bulk_A": [0.56, 0.56, 0.56, 0.56, 0.56, 0.56, 0.56, 0.56], "states_at_the_Fermi_level_per_eV_and_cation": [0.0071, 0.00076, 8.2e-05, 1.5e-05, 4.4e-05, 0.0004, 0.0048, 0.022], "cations'_mean_Bader_charge_e": [2.36, 2.36, 2.36, 2.36, 2.36, 2.36, 2.36, 2.11]}, "r²SCAN+rVV10_interfaces": {"bottom": {"outermost_cations_to_the_electrode's_first_plane_A": 2.66, "that_plane's_buckling_A": 0.14, "outermost_non-metals'_heights_beyond_those_cations_A": {"N": [0.36, 0.44, 0.46, 0.61, 0.64, 0.72, 1.04]}, "contacts_from_the_film_to_the_electrode": [{"pair": "N–W", "per_nm2": 23.3, "shortest_and_mean_A": [2.18, 2.35]}, {"pair": "Al–W", "per_nm2": 26.9, "shortest_and_mean_A": [2.71, 3.02]}], "this_face_has_reacted": "The electrode took 1 of the film's N in each cell, against 7 of its cations in a plane.", "Bader_charge_of_the_electrode's_nearer_half_e_per_nm2": 4.26, "outermost_non-metals'_mean_Bader_charges_e": {"N": -2.14}, "search": "PET-MAD relaxed 192 structures, and DFT tried 4. In J/m² over the chosen one they had 0.00, 0.11, 0.09, 0.00 in r²SCAN+rVV10, roughly, and 0.00, 0.06, 0.06, 0.13 on PET-MAD."}, "top": {"outermost_cations_to_the_electrode's_first_plane_A": 2.61, "that_plane's_buckling_A": 1.21, "outermost_non-metals'_heights_beyond_those_cations_A": {"N": [-0.77, -0.77, -0.65, -0.63, -0.63, -0.57, -0.37]}, "contacts_from_the_film_to_the_electrode": [{"pair": "N–W", "per_nm2": 1.8, "shortest_and_mean_A": [2.06, 2.06]}, {"pair": "B–W", "per_nm2": 1.8, "shortest_and_mean_A": [2.36, 2.36]}, {"pair": "Al–W", "per_nm2": 28.7, "shortest_and_mean_A": [2.72, 2.99]}], "Bader_charge_of_the_electrode's_nearer_half_e_per_nm2": -4.0, "outermost_non-metals'_mean_Bader_charges_e": {"N": -2.34}, "search": "PET-MAD relaxed 192 structures, and DFT tried 4. In J/m² over the chosen one they had 0.00, 0.15, 0.23, 0.19 in r²SCAN+rVV10, roughly, and 0.00, 0.08, 0.15, 0.18 on PET-MAD."}}, "r²SCAN+rVV10_structure": {"formula": "N92B8Al48W45", "cell_A": [[8.015, 0.0, 0.0], [-4.021, 6.956, 0.0], [-0.759, 4.144, 34.509]], "only_these_atoms_are_printed": "those from 0.7 Å inside the outermost cations' planes to 3.7 Å outside", "atoms_x_y_z_A": "W 4.48 5.49 -2.73; W 5.97 3.25 -2.71; W 1.91 5.54 -2.69; W 1.81 0.75 -2.65; W -0.74 5.45 -2.64; W 3.30 3.14 -2.63; W 0.69 3.15 -2.63; W 4.49 0.85 -2.62; W 7.17 0.95 -2.59; N 3.25 4.88 -1.04; N 0.47 6.22 -0.72; N -1.78 4.27 -0.64; N 4.04 2.15 -0.61; N 1.51 0.32 -0.46; N 1.04 3.22 -0.44; N 7.10 0.96 -0.36; Al 4.50 3.89 -0.12; Al -0.66 2.85 -0.07; Al 1.64 4.87 -0.07; Al 5.27 0.85 -0.02; Al 2.26 1.92 0.00; Al -1.30 5.97 0.01; B 0.25 0.36 0.27; N 4.44 3.92 16.47; N 5.19 0.94 16.49; N -0.63 3.02 16.49; B 1.75 0.31 16.50; N 1.65 4.96 16.56; N 0.29 0.07 16.75; Al -1.86 4.33 17.20; Al 1.13 3.20 17.21; Al 0.41 6.30 17.22; Al 3.92 2.21 17.22; Al 3.40 5.29 17.25; Al 6.86 1.38 17.25; W 0.93 0.20 18.71; W 2.45 2.59 19.80; W 3.71 0.35 19.83; W -1.57 5.02 19.85; W -0.14 2.60 19.85; W 1.13 4.99 19.86; W 6.55 0.37 19.89; W 5.15 2.67 19.89; W 3.85 5.05 19.92"}}, "notes_on_the_results": {"doubts": ["In this stack, the bottom face reacted in the search and isn't abrupt, as the electrode took 1 of the film's N in each cell, against 7 of its cations in a plane."]}, "run_times": ["r²SCAN+rVV10 relaxation of the film's bulk crystal in VASP (28 atoms): 6,604 s on 32 vCPUs (AMD EPYC).", "r²SCAN+rVV10, PBEsol, LDA, RPBE, TASK band edges of the film's bulk crystal in VASP (28 atoms): 261 s on 32 vCPUs (Intel Xeon).", "HSE06 band edges of the film's bulk crystal in VASP (28 atoms): 4,354 s on 32 vCPUs (AMD EPYC).", "r²SCAN+rVV10 Berry phases and PBEsol optical permittivity of the film's bulk crystal in VASP (28 atoms): 1,156 s on 32 vCPUs (AMD EPYC).", "r²SCAN+rVV10 relaxation of an electrode's bulk crystal in VASP (4 atoms): 289 s on 16 vCPUs (Intel Xeon).", "search for an interface's structure with the learned potential PET-MAD, 2 runs (137 atoms): 699 to 789 s each on 32 vCPUs (AMD EPYC).", "first relaxation of a capacitor with the learned potential PET-MAD, 8 runs (165 to 193 atoms): 16 to 40 s each on 8 vCPUs (AMD EPYC).", "r²SCAN+rVV10 relaxation of a capacitor in VASP, with steps from PET-MAD, 8 runs (165 to 193 atoms): 1,485 to 5,832 s each on 32 vCPUs (AMD EPYC, Intel Xeon).", "r²SCAN+rVV10 single point of a capacitor in VASP, with Bader charges by critic2 (193 atoms): 1,108 s on 32 vCPUs (AMD EPYC).", "PBEsol, LDA, RPBE single points of a capacitor in VASP (193 atoms): 720 s on 32 vCPUs (Intel Xeon).", "PBEsol single point of a capacitor in VASP (193 atoms): 679 s on 32 vCPUs (Intel Xeon).", "r²SCAN+rVV10 single point of a capacitor with spin in VASP (193 atoms): 2,551 s on 32 vCPUs (AMD EPYC).", "TASK single point of a capacitor in VASP (193 atoms): 964 s on 32 vCPUs (Intel Xeon).", "r²SCAN+rVV10 band edges and Berry phase of a crystal that repeats the film's middle in VASP (28 atoms): 169 s on 32 vCPUs (AMD EPYC)."]}